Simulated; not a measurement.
{"series": "Wet etching of Zr(OH)F₂–OZr(OH)₃, with 3 further water molecules", "what_changes": "the etchant", "about": "These values are gathered from the members' own records, and the series may have further members that aren't given here. A pair of members is compared in the methods that have both. The methods disagree on it if two put it in opposite orders, each by more than any stated margin, and it's otherwise too close to tell if one is within that margin. Signs are counted likewise. A percentage is null where the mean size is within the margin. Agreement between methods doesn't show that they're right.", "quantities": [{"quantity": "the free-energy barrier at 25 °C, in kJ/mol, as the largest rise from the separate reactants, their complex or an intermediate", "methods_and_checks": ["Each cluster is a free molecule, whose name gives the bond that breaks after a dash, or as atoms 1 and 2 of its SMILES, and one step's rate isn't a film's etch rate. The functionals' values are def2-TZVPD single points by PySCF 2.15.1, in SMD water unless another continuum is named, on B3LYP-D4's structures, which a learned potential proposed, and with B3LYP-D4's vibrations. Any CCSD(T) is Psi4 1.11's DLPNO, with MP2's correction to the basis limit and ωB97M-V's solvation. The separate reactants are the cluster alone, and the etchant with its waters, each at 1 mol/L but for water, which is pure. Every method's barrier is along the path whose top is the lowest found by ωB97M-V, though it may start from a minimum beside that path, and every method's highest free energy is on that same path, which needn't be the lowest by the other methods. These calculations missed their check against measurements. ωB97M-V's barriers are 13 kJ/mol (17%) off on average for molecules in water, and order 49 of 53 clearly different pairs rightly, but its differences are about as far off as the measured ones are large. Against films' etch rates it's 27 kJ/mol (30%) off for Si, Ge and their compounds, and 44 (54%) too low for metals' oxides. It orders only 24 of 35 clear pairs of films rightly, and wrongly makes nitride faster than silica in dilute HF, and Ge slower than Si in H₂O₂.", "A metal starts with at most four neighbours here, fewer than it has in many solids, and so may react far more easily than its film. Its levels include its uptake of water, which is taken to be fast, so they aren't like for like with a nonmetal's. It can take up only the case's own few waters, which it shares with any second metal, so it may still have too few.", {"for": ["OH⁻", "H₃O⁺ (hydrolysis)"], "about": "Water's own path also runs in such a bath, so a barrier above water's doesn't mean that this etchant slows the step."}, {"for": ["HF with H₃O⁺", "HCl"], "about": "The etchant's parts start together, and the cost of bringing them together from a dilute bath is left out."}], "members": [{"member": "water", "note": "Hydrolysis.", "ωB97M-V": 53.0, "PBE0-D3(BJ)": 45.7, "r²SCAN-D4": 46.0, "LC-ωPBE-D3(BJ)": 52.3, "ωB97M-V in C-PCM": 60.5}, {"member": "OH⁻", "note": "Hydrolysis.", "ωB97M-V": 62.4, "PBE0-D3(BJ)": 52.7, "r²SCAN-D4": 53.9, "LC-ωPBE-D3(BJ)": 61.8, "ωB97M-V in C-PCM": 72.8}, {"member": "H₃O⁺ (hydrolysis)", "note": "Hydrolysis.", "ωB97M-V": 57.1, "PBE0-D3(BJ)": 50.3, "r²SCAN-D4": 54.4, "LC-ωPBE-D3(BJ)": 53.9, "ωB97M-V in C-PCM": 69.7}, {"member": "HF", "note": "Binding first.", "ωB97M-V": 53.4, "PBE0-D3(BJ)": 47.9, "r²SCAN-D4": 50.7, "LC-ωPBE-D3(BJ)": 55.1, "ωB97M-V in C-PCM": 65.0}, {"member": "F⁻", "note": "Binding first.", "ωB97M-V": 63.5, "PBE0-D3(BJ)": 58.2, "r²SCAN-D4": 59.7, "LC-ωPBE-D3(BJ)": 66.4, "ωB97M-V in C-PCM": 79.7}, {"member": "HF₂⁻", "note": "Binding first.", "ωB97M-V": 45.7, "PBE0-D3(BJ)": 46.3, "r²SCAN-D4": 42.3, "LC-ωPBE-D3(BJ)": 48.2, "ωB97M-V in C-PCM": 43.1}, {"member": "HF with H₃O⁺", "note": "Binding first. Its zero leaves out the coming together of HF and H₃O⁺ from a dilute bath, whose free energy is +21 kJ/mol by ωB97M-V at 1 mol/L, from three waters round each.", "ωB97M-V": 54.9, "PBE0-D3(BJ)": 57.8, "r²SCAN-D4": 52.8, "LC-ωPBE-D3(BJ)": 57.5, "ωB97M-V in C-PCM": 48.2}, {"member": "H₃PO₄", "note": "Binding first.", "ωB97M-V": 48.8, "PBE0-D3(BJ)": 52.6, "r²SCAN-D4": 50.4, "LC-ωPBE-D3(BJ)": 49.2, "ωB97M-V in C-PCM": 57.0}, {"member": "HCl", "note": "Binding first. Its zero leaves out the coming together of Cl⁻ and H₃O⁺ from a dilute bath, whose free energy is +22 kJ/mol by ωB97M-V at 1 mol/L, from three waters round each.", "ωB97M-V": 52.4, "PBE0-D3(BJ)": 46.5, "r²SCAN-D4": 48.1, "LC-ωPBE-D3(BJ)": 54.0, "ωB97M-V in C-PCM": 61.6}, {"member": "H₂O₂, keeping its O–O bond", "note": "Binding first.", "ωB97M-V": 66.2, "PBE0-D3(BJ)": 59.2, "r²SCAN-D4": 57.5, "LC-ωPBE-D3(BJ)": 65.4, "ωB97M-V in C-PCM": 78.6}], "agreement": {"margin": 4.0, "all methods": {"on_each_member's_sign": {"agree": 10, "disagree": 0}, "on_each_pair's_order": {"agree": 15, "disagree": 9, "too_close_to_tell": 21}}, "PBE0-D3(BJ) against ωB97M-V": {"on_each_member's_sign": {"agree": 10, "disagree": 0}, "on_each_pair's_order": {"agree": 19, "disagree": 3, "too_close_to_tell": 23}, "mean_difference": -4.02, "mean_absolute_difference_as_percent_of_the_mean_size": 9.8, "mean_absolute_difference_in_changes_between_members_as_percent_of_their_mean_size": 67.1}, "r²SCAN-D4 against ωB97M-V": {"on_each_member's_sign": {"agree": 10, "disagree": 0}, "on_each_pair's_order": {"agree": 22, "disagree": 1, "too_close_to_tell": 22}, "mean_difference": -4.16, "mean_absolute_difference_as_percent_of_the_mean_size": 8.0, "mean_absolute_difference_in_changes_between_members_as_percent_of_their_mean_size": 46.8}, "LC-ωPBE-D3(BJ) against ωB97M-V": {"on_each_member's_sign": {"agree": 10, "disagree": 0}, "on_each_pair's_order": {"agree": 29, "disagree": 0, "too_close_to_tell": 16}, "mean_difference": 0.64, "mean_absolute_difference_as_percent_of_the_mean_size": 3.0, "mean_absolute_difference_in_changes_between_members_as_percent_of_their_mean_size": 29.3}, "ωB97M-V in C-PCM against ωB97M-V": {"on_each_member's_sign": {"agree": 10, "disagree": 0}, "on_each_pair's_order": {"agree": 29, "disagree": 1, "too_close_to_tell": 15}, "mean_difference": 7.88, "mean_absolute_difference_as_percent_of_the_mean_size": 17.5, "mean_absolute_difference_in_changes_between_members_as_percent_of_their_mean_size": 99.2}}}, {"quantity": "the path's highest free energy above the separate reactants at 25 °C, in kJ/mol", "methods_and_checks": ["Each cluster is a free molecule, whose name gives the bond that breaks after a dash, or as atoms 1 and 2 of its SMILES, and one step's rate isn't a film's etch rate. The functionals' values are def2-TZVPD single points by PySCF 2.15.1, in SMD water unless another continuum is named, on B3LYP-D4's structures, which a learned potential proposed, and with B3LYP-D4's vibrations. Any CCSD(T) is Psi4 1.11's DLPNO, with MP2's correction to the basis limit and ωB97M-V's solvation. The separate reactants are the cluster alone, and the etchant with its waters, each at 1 mol/L but for water, which is pure. Every method's barrier is along the path whose top is the lowest found by ωB97M-V, though it may start from a minimum beside that path, and every method's highest free energy is on that same path, which needn't be the lowest by the other methods. These calculations missed their check against measurements. ωB97M-V's barriers are 13 kJ/mol (17%) off on average for molecules in water, and order 49 of 53 clearly different pairs rightly, but its differences are about as far off as the measured ones are large. Against films' etch rates it's 27 kJ/mol (30%) off for Si, Ge and their compounds, and 44 (54%) too low for metals' oxides. It orders only 24 of 35 clear pairs of films rightly, and wrongly makes nitride faster than silica in dilute HF, and Ge slower than Si in H₂O₂.", "A metal starts with at most four neighbours here, fewer than it has in many solids, and so may react far more easily than its film. Its levels include its uptake of water, which is taken to be fast, so they aren't like for like with a nonmetal's. It can take up only the case's own few waters, which it shares with any second metal, so it may still have too few.", {"for": ["OH⁻", "H₃O⁺ (hydrolysis)"], "about": "Water's own path also runs in such a bath, so a barrier above water's doesn't mean that this etchant slows the step."}, {"for": ["HF with H₃O⁺", "HCl"], "about": "The etchant's parts start together, and the cost of bringing them together from a dilute bath is left out."}], "members": [{"member": "water", "ωB97M-V": -54.5, "PBE0-D3(BJ)": -30.6, "r²SCAN-D4": -51.2, "LC-ωPBE-D3(BJ)": -50.5, "ωB97M-V in C-PCM": -96.3}, {"member": "OH⁻", "ωB97M-V": -88.7, "PBE0-D3(BJ)": -62.1, "r²SCAN-D4": -83.5, "LC-ωPBE-D3(BJ)": -79.7, "ωB97M-V in C-PCM": -148.3}, {"member": "H₃O⁺ (hydrolysis)", "ωB97M-V": -66.1, "PBE0-D3(BJ)": -40.2, "r²SCAN-D4": -56.4, "LC-ωPBE-D3(BJ)": -59.4, "ωB97M-V in C-PCM": -101.1}, {"member": "HF", "ωB97M-V": -66.9, "PBE0-D3(BJ)": -45.1, "r²SCAN-D4": -62.9, "LC-ωPBE-D3(BJ)": -62.8, "ωB97M-V in C-PCM": -114.0}, {"member": "F⁻", "ωB97M-V": -50.4, "PBE0-D3(BJ)": -30.1, "r²SCAN-D4": -50.6, "LC-ωPBE-D3(BJ)": -42.4, "ωB97M-V in C-PCM": -114.0}, {"member": "HF₂⁻", "ωB97M-V": -56.5, "PBE0-D3(BJ)": -36.9, "r²SCAN-D4": -61.2, "LC-ωPBE-D3(BJ)": -51.2, "ωB97M-V in C-PCM": -110.9}, {"member": "HF with H₃O⁺", "ωB97M-V": -120.8, "PBE0-D3(BJ)": -77.0, "r²SCAN-D4": -104.2, "LC-ωPBE-D3(BJ)": -106.0, "ωB97M-V in C-PCM": -170.2}, {"member": "H₃PO₄", "ωB97M-V": -97.4, "PBE0-D3(BJ)": -70.4, "r²SCAN-D4": -91.0, "LC-ωPBE-D3(BJ)": -95.9, "ωB97M-V in C-PCM": -134.6}, {"member": "HCl", "ωB97M-V": -82.0, "PBE0-D3(BJ)": -52.7, "r²SCAN-D4": -67.3, "LC-ωPBE-D3(BJ)": -75.5, "ωB97M-V in C-PCM": -123.3}, {"member": "H₂O₂, keeping its O–O bond", "ωB97M-V": -56.9, "PBE0-D3(BJ)": -37.6, "r²SCAN-D4": -66.1, "LC-ωPBE-D3(BJ)": -52.4, "ωB97M-V in C-PCM": -88.8}], "agreement": {"margin": 4.0, "all methods": {"on_each_member's_sign": {"agree": 10, "disagree": 0}, "on_each_pair's_order": {"agree": 30, "disagree": 8, "too_close_to_tell": 7}}, "PBE0-D3(BJ) against ωB97M-V": {"on_each_member's_sign": {"agree": 10, "disagree": 0}, "on_each_pair's_order": {"agree": 38, "disagree": 0, "too_close_to_tell": 7}, "mean_difference": 25.8, "mean_absolute_difference_as_percent_of_the_mean_size": 34.8, "mean_absolute_difference_in_changes_between_members_as_percent_of_their_mean_size": 28.9}, "r²SCAN-D4 against ωB97M-V": {"on_each_member's_sign": {"agree": 10, "disagree": 0}, "on_each_pair's_order": {"agree": 35, "disagree": 2, "too_close_to_tell": 8}, "mean_difference": 4.58, "mean_absolute_difference_as_percent_of_the_mean_size": 10.0, "mean_absolute_difference_in_changes_between_members_as_percent_of_their_mean_size": 36.5}, "LC-ωPBE-D3(BJ) against ωB97M-V": {"on_each_member's_sign": {"agree": 10, "disagree": 0}, "on_each_pair's_order": {"agree": 41, "disagree": 0, "too_close_to_tell": 4}, "mean_difference": 6.44, "mean_absolute_difference_as_percent_of_the_mean_size": 8.7, "mean_absolute_difference_in_changes_between_members_as_percent_of_their_mean_size": 15.5}, "ωB97M-V in C-PCM against ωB97M-V": {"on_each_member's_sign": {"agree": 10, "disagree": 0}, "on_each_pair's_order": {"agree": 33, "disagree": 5, "too_close_to_tell": 7}, "mean_difference": -46.1, "mean_absolute_difference_as_percent_of_the_mean_size": 62.3, "mean_absolute_difference_in_changes_between_members_as_percent_of_their_mean_size": 48.9}}}, {"quantity": "the free energy of the whole reaction with the neutral reagent, between separate molecules with no explicit water at 25 °C, in kJ/mol", "methods_and_checks": ["Each cluster is a free molecule, whose name gives the bond that breaks after a dash, or as atoms 1 and 2 of its SMILES, and one step's rate isn't a film's etch rate. The functionals' values are def2-TZVPD single points by PySCF 2.15.1, in SMD water unless another continuum is named, on B3LYP-D4's structures, which a learned potential proposed, and with B3LYP-D4's vibrations. Any CCSD(T) is Psi4 1.11's DLPNO, with MP2's correction to the basis limit and ωB97M-V's solvation. The separate reactants are the cluster alone, and the etchant with its waters, each at 1 mol/L but for water, which is pure.", "Against eight measured equilibria, ωB97M-V's net reactions are 28 kJ/mol (109%) too favourable for the four in which HF replaces a borate's OH, and 6 (47%) off on average for the rest.", {"for": ["HF"], "about": "Against the NBS tables (Wagman et al., J. Phys. Chem. Ref. Data 11, Suppl. 2, 1982), ωB97M-V in SMD hydrates a lone HF 14 kJ/mol (43%) too weakly, and a water 4 kJ/mol (16%) too strongly, which by itself makes the side with HF too high."}], "members": [{"member": "water", "ωB97M-V": 2.8, "PBE0-D3(BJ)": 6.5, "r²SCAN-D4": 6.5, "LC-ωPBE-D3(BJ)": 2.8, "CCSD(T)": 12.6, "ωB97M-V in C-PCM": -4.8}, {"member": "HF", "ωB97M-V": -43.6, "PBE0-D3(BJ)": -38.9, "r²SCAN-D4": -42.2, "LC-ωPBE-D3(BJ)": -46.6, "CCSD(T)": -33.0, "ωB97M-V in C-PCM": -42.5}, {"member": "H₃PO₄", "ωB97M-V": -12.7, "PBE0-D3(BJ)": -9.7, "r²SCAN-D4": -6.8, "LC-ωPBE-D3(BJ)": -16.2, "CCSD(T)": -6.4, "ωB97M-V in C-PCM": -8.1}, {"member": "HCl", "ωB97M-V": -19.2, "PBE0-D3(BJ)": -20.3, "r²SCAN-D4": -18.7, "LC-ωPBE-D3(BJ)": -17.4, "CCSD(T)": -13.9, "ωB97M-V in C-PCM": -22.7}, {"member": "H₂O₂, keeping its O–O bond", "ωB97M-V": 2.7, "PBE0-D3(BJ)": 8.6, "r²SCAN-D4": 0.1, "LC-ωPBE-D3(BJ)": 6.3, "CCSD(T)": 5.5, "ωB97M-V in C-PCM": -8.3}], "agreement": {"margin": 4.0, "all methods": {"on_each_member's_sign": {"agree": 3, "disagree": 2}, "on_each_pair's_order": {"agree": 6, "disagree": 0, "too_close_to_tell": 4}}, "PBE0-D3(BJ) against ωB97M-V": {"on_each_member's_sign": {"agree": 3, "disagree": 0, "too_close_to_tell": 2}, "on_each_pair's_order": {"agree": 9, "disagree": 0, "too_close_to_tell": 1}, "mean_difference": 3.24, "mean_absolute_difference_as_percent_of_the_mean_size": 22.7, "mean_absolute_difference_in_changes_between_members_as_percent_of_their_mean_size": 13.7}, "r²SCAN-D4 against ωB97M-V": {"on_each_member's_sign": {"agree": 3, "disagree": 0, "too_close_to_tell": 2}, "on_each_pair's_order": {"agree": 9, "disagree": 0, "too_close_to_tell": 1}, "mean_difference": 1.78, "mean_absolute_difference_as_percent_of_the_mean_size": 17.4, "mean_absolute_difference_in_changes_between_members_as_percent_of_their_mean_size": 17.6}, "LC-ωPBE-D3(BJ) against ωB97M-V": {"on_each_member's_sign": {"agree": 3, "disagree": 0, "too_close_to_tell": 2}, "on_each_pair's_order": {"agree": 8, "disagree": 0, "too_close_to_tell": 2}, "mean_difference": -0.22, "mean_absolute_difference_as_percent_of_the_mean_size": 14.7, "mean_absolute_difference_in_changes_between_members_as_percent_of_their_mean_size": 16.6}, "CCSD(T) against ωB97M-V": {"on_each_member's_sign": {"agree": 3, "disagree": 0, "too_close_to_tell": 2}, "on_each_pair's_order": {"agree": 9, "disagree": 0, "too_close_to_tell": 1}, "mean_difference": 6.96, "mean_absolute_difference_as_percent_of_the_mean_size": 43.0, "mean_absolute_difference_in_changes_between_members_as_percent_of_their_mean_size": 17.5}, "ωB97M-V in C-PCM against ωB97M-V": {"on_each_member's_sign": {"agree": 3, "disagree": 0, "too_close_to_tell": 2}, "on_each_pair's_order": {"agree": 7, "disagree": 0, "too_close_to_tell": 3}, "mean_difference": -3.28, "mean_absolute_difference_as_percent_of_the_mean_size": 34.3, "mean_absolute_difference_in_changes_between_members_as_percent_of_their_mean_size": 34.8}}}]}